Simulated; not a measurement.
{"formula": "Fe7Co", "space_group": "C2/m", "property": "surface energy and work function", "of": {"face": "(1 1 2)", "termination": "Fe7Co, with Fe7Co at 2.02 Å beneath it as cut"}, "method": {"name": "r²SCAN on a slab", "program": "dft", "known_error": "In our r²SCAN tests on four faces of Fe and Ni, work functions were 0.25 to 1.0 eV too low, and Fe's mean surface energy matched measurement; other magnets' are untested."}, "notes": ["The slab was started in the crystal's magnetic order, and no other was tried at the face.", "The surface stress is rough: in our test on one face of a metal, it went from 0.8 to 1.9 N/m with the mesh and the thickness.", "The moments are sizes, for each element's outermost atoms, however deep those lie. Each is within a sphere whose radius is about 0.4 of its atom's shortest bond, so a change in that bond at the face changes the value by that alone.", "The cut breaks 52.1 Fe–Fe (2.45 to 2.90 Å) and 17.4 Fe–Co (2.45 to 2.88 Å) bonds per nm², for the two new faces together.", "The slab is bare and stoichiometric. A learned potential (PET-OMat) chose its cut and starting positions, from which r²SCAN relaxed it. A reconstruction may have been missed, and no other thickness was tried.", "The remaining notes are on the crystal's structure and ground state.", "r²SCAN puts the magnetic metals Cr, Fe and Co too low in energy beside many of their compounds, so one that has been made can seem unstable, most of all where that element is among its competing phases.", "r²SCAN can give a metal moments that are too large, or that the real one lacks, and can choose the wrong order."], "values": {"surface_energy_J_per_m2": 2.57, "work_function_eV": 4.9, "tensile_surface_stress_averaged_over_directions_N_per_m": 2.0, "outer_atoms_move_out_from_slab_middle_A": {"Fe": -0.01, "Co": -0.1}, "moment_within_spheres_of_topmost_atoms_μB": {"Fe": 2.97, "Co": 1.94}, "their_moment_within_spheres_in_the_crystal_μB": {"Fe": 2.8, "Co": 1.93}}, "structure": {"cell": {"a": 8.582, "b": 4.017, "c": 5.716, "beta": 109.66}, "sites": [["Fe", "2a", 0, 0, 0], ["Fe", "4i", 0.2452, 0, 0.3746], ["Fe", "4i", 0.2484, 0, 0.8719], ["Fe", "4i", 0.5008, 0, 0.7469], ["Co", "2c", 0, 0, 0.5]], "relaxed_in": "r²SCAN", "starting_structure": "a calculated one from the Alexandria database", "slab": {"atoms": 48, "thickness_A": 12.1, "surface_cell": {"a": 4.74, "b": 9.86, "gamma": 80.3}}}, "ground_state": {"method": "r²SCAN", "program": "dft", "energy_above_hull_meV_per_atom": 5, "magnetic_order": "ferromagnetic"}, "run_times": {"this_property": ["The learned potential PET-OMat, first guess at the structure, which DFT may not use (8 atoms): 11 s on 4 vCPUs (AMD EPYC).", "The learned potential PET-OMat, screening and relaxations of candidate slabs, 3 runs (at most 96 atoms): from 40 s (1 face) to 3.7 min (17 faces) on 16 vCPUs (AMD EPYC), summing to 5.2 min.", "r²SCAN relaxation in a fixed cell, 5 runs (spin-polarised, cell with vacuum): from 46 s (16 atoms, 81 k-points, 5 steps) to 2.9 min (48 atoms, 35 k-points, 4 steps) on 16 vCPUs (AMD EPYC), summing to 9.7 min.", "r²SCAN single point, 9 runs (spin-polarised): from 43 s (8 atoms, 2,548 k-points) to 4.5 min (48 atoms, 72 k-points, cell with vacuum) on 16 vCPUs (AMD EPYC), summing to 17 min.", "Together these used 8.5 vCPU-hours.", "These runs were for 5 cuts of its faces together."]}}